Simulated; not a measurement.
{"formula": "Fr3LaNb2O8", "space_group": "P-3m1", "property": "relaxed structure and formation energy", "method": {"name": "r²SCAN", "program": "dft", "known_error": "On oxides and halides in our tests, it missed measured formation enthalpies by 0.07 eV per atom and volumes by 1% on average."}, "notes": ["The values with spin–orbit coupling rest on a further run, with no atom moved. All the others leave it out.", "The hull is built from a list of measured and predicted phases of these elements, in the same method. Most of those were relaxed by a learned potential and then loosely by DFT, which in a few left the potential's cell as it was.", "A label such as Fr1 counts that element's sites, in the structure's order.", "Our list of phases has no other structure of this formula, so none was compared.", "Nearly all the compounds of Fr from which the hull is built are copies of like elements' compounds, so a missing competing phase is likelier than usual.", "Francium has no stable isotope, so this crystal is radioactive.", "In a wide-gap oxide of Ti, V, Nb, Ta, Mo or W, the gap in r²SCAN is typically 0 to 15% below the measured edge of absorption, by our tests."], "values": {"formation_energy_eV_per_atom": -2.78, "energy_above_hull_meV_per_atom": 6, "band_gap_eV": 4.83, "gap_is_direct": false, "least_direct_gap_eV": 4.92, "density_g_per_cm3": 5.91, "volume_Å3_per_atom": 22.5, "magnetic_order": "none", "formation_energy_with_spin_orbit_eV_per_atom": -2.782, "band_gap_with_spin_orbit_eV": 4.83, "least_direct_gap_with_spin_orbit_eV": 4.88, "dimensions_of_bonding": 3, "is_polar": false, "nearest_neighbours_Å": {"Nb–O": 1.79, "La–O": 2.43, "Fr–O": 2.91}, "neighbours": {"Fr1": "12 O (6 at 3.50 and 6 at 3.79 Å)", "Fr2": "7 O (1 at 2.91 and 6 at 3.29 Å) [3 more O at 3.73 Å]", "La": "6 O at 2.43 Å [LaO₆ octahedron]", "Nb": "4 O (1 at 1.79 and 3 at 1.88 Å) [NbO₄ tetrahedron]", "O1": "1 Nb at 1.79 Å and 4 Fr (1 at 2.91 and 3 at 3.79 Å)", "O2": "1 Nb at 1.88 Å, 1 La at 2.43 Å and 3 Fr (2 at 3.29 and 1 at 3.50 Å)"}, "shortest_distances_of_other_pairs_Å": {"Fr–Nb": 3.76}, "lowest_mixture_of_other_formulas": [{"formula": "Fr3NbO4", "space_group": "Pnma", "share_of_atoms": 0.571, "formation_energy_eV_per_atom": -2.307, "structure_is_by_analogy": true}, {"formula": "LaNbO4", "space_group": "C2/c", "share_of_atoms": 0.429, "formation_energy_eV_per_atom": -3.424, "structure_is_from": "the Materials Project"}], "energy_above_that_mixture_meV_per_atom": 6}, "structure": {"cell": {"a": 6.509, "c": 8.586}, "sites": [["Fr", "1a", 0, 0, 0], ["Fr", "2d", "1/3", "2/3", 0.2817], ["La", "1b", 0, 0, 0.5], ["Nb", "2d", "1/3", "2/3", 0.7338], ["O", "2d", "1/3", "2/3", 0.9428], ["O", "6i", 0.1758, 0.8242, 0.6636]], "relaxed_in": "r²SCAN", "before_relaxation": {"source": "a guess, made by putting other elements into another crystal's structure, with its cell estimated from like compounds, by learned potentials and a fit to DFT's volumes", "space_group": "P-3m1", "cell": {"a": 6.532, "c": 8.533}, "sites": [["Fr", "1a", 0, 0, 0], ["Fr", "2d", "1/3", "2/3", 0.2923], ["La", "1b", 0, 0, 0.5], ["Nb", "2d", "1/3", "2/3", 0.7415], ["O", "2d", "1/3", "2/3", 0.9543], ["O", "6i", 0.1748, 0.8252, 0.668]]}}, "notes_on_the_results": {"notes": ["DFT reaches this structure both by itself and after a learned potential has taken the relaxation's first steps. No distortion of lower symmetry was looked for, except any that an order of spins or orbitals brings, so the crystal may be unstable against one.", "Through its 6 O, La shares corners with 6 Nb. Through its 4 O, Nb shares corners with 3 La. That count leaves out Fr.", "The formation energy is relative to bcc Fr (a calculated form, as the solid has never been made), double hcp La, bcc Nb and O₂ molecules.", "The relaxed crystal is itself among the listed phases, one built by analogy with a form of Cs₃LaNb₂O₈.", "No moments survive from a start with parallel spins.", "The band gap is indirect, from M to Γ. The least direct gap lies at Γ."]}, "run_times": {"relaxation_and_ground_state": ["The learned potential PET-MAD, first guess at the structure, which DFT may not use (14 atoms): 14 s on 4 vCPUs (AMD EPYC).", "r²SCAN single point, 4 runs (14 atoms): from 10 s (18 k-points) to 37 s (36 k-points, spin-polarised) on 4 vCPUs (Intel Xeon), summing to 1.9 min.", "r²SCAN relaxation, 2 runs (14 atoms): 20 s (18 k-points, 5 steps) and 32 s (36 k-points, 7 steps) on 4 vCPUs (AMD EPYC).", "r²SCAN single point with band energies, 2 runs (14 atoms, 36 k-points): 19 s (bands at 21 k-points) and 37 s (bands at 46 k-points) on 4 vCPUs (Intel Xeon).", "r²SCAN+SOC single point with band energies (14 atoms, 18 k-points, bands at 10 k-points): 24 s on 16 vCPUs (AMD EPYC).", "Together these used 22 vCPU-minutes."]}}